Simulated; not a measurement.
{"formula": "SrIrTeO6", "space_group": "P312", "property": "effective masses", "method": {"name": "r²SCAN without spin–orbit coupling or phonons, as the bare bands' conductivity masses, averaged over each edge's carriers at 300 K", "program": "The DFT code and BoltzTraP2 26.3.1", "known_error": "We have no test on magnets or on bands as narrow as its electrons' and holes', whose masses depend strongly on the functional, and whose real carriers often hop as small polarons."}, "notes": ["A carrier's mass is the harmonic mean over directions.", "The distance to the next band is the least at one k-point, among the states within 0.1 eV of the edge.", "The masses are averaged over magnetic domains.", "Spin–orbit coupling on its heavy atoms can change the masses markedly.", "The moments are held in their order, which a real crystal may have lost at 300 K. Another order, even of nearly the same energy, can halve or double a heavy mass.", "Values are capped at 50 mₑ. A heavier mass is only rough, and the interpolation's noise can make it far too light.", "The remaining notes are on the crystal's structure and ground state.", "The ground state's two gaps alone don't show whether spin–orbit coupling has inverted the bands.", "The magnetic orders were compared without spin–orbit coupling, which is strong on Ir, and can change which is lowest.", "r²SCAN can choose the wrong magnetic order, or give one to a crystal that really has none."], "caution": "Some of these results are doubtful; see the notes after them.", "structure": {"cell": {"a": 5.256, "c": 5.368}, "sites": [["Sr", "1a", 0, 0, 0], ["Ir", "1d", "1/3", "2/3", 0.5], ["Te", "1f", "2/3", "1/3", 0.5], ["O", "6l", 0.3753, 0.0071, 0.7008]], "relaxed_in": "r²SCAN", "starting_structure": "a calculated one, made by putting other elements into a structure from the Materials Project or the Crystallography Open Database and relaxing it with the learned potential PET-OMat"}, "values": {"electron_mass_mₑ": 13, "electron_masses_by_direction_mₑ": {"in the ab plane": 8.9, "along c": "over 50"}, "electron_density_of_states_mass_mₑ": 12, "effective_density_of_conduction_states_at_300_K_per_cm3": 9.8e+20, "distance_to_the_next_conduction_band_of_its_spin_eV": 1.87, "hole_mass_mₑ": 4.3, "hole_masses_by_direction_mₑ": {"in the ab plane": 3.0, "along c": 23}, "hole_density_of_states_mass_mₑ": 4.3, "effective_density_of_valence_states_at_300_K_per_cm3": 2.2e+20, "distance_to_the_next_valence_band_of_its_spin_eV": 0.19}, "ground_state": {"method": "r²SCAN", "program": "dft", "energy_above_hull_meV_per_atom": 28, "magnetic_order": "antiferromagnetic", "kind_of_order_is_decided_in_this_method": false}, "notes_on_the_results": {"notes": ["Electrons: 8.86 mₑ in the ab plane and 1400 along c, with a harmonic mean of 13.2. Their density-of-states mass, with all bands and valleys, is 11.5 mₑ. At the edge's own wavevector, the next band of its spin lies 1.87 eV higher. Among the states within 0.1 eV of the edge, that vertical distance is no smaller.", "The gap of these bands, 0.43 eV, is well under HSE06's, 1.75, but HSE06 can overstate the gaps of such compounds, so either may be the nearer.", "The real crystal may be a metal, without these band edges.", "The magnetic cell is twice as large as the crystal's primitive cell. That folds the bands, so the next band can be the same one, brought from another wavevector.", "The remaining notes are on the crystal's structure and ground state.", "The magnetic order is undecided, since the lowest states are too close to rank with confidence.", "A distortion to a lower symmetry strains the crystal by up to 1.5% and shifts atoms by up to 0.05 Å, which is averaged out in the structure that is given.", "Without a U, the gap in r²SCAN of a compound with moments on an open d shell can be several times too narrow."]}, "run_times": {"this_property": ["r²SCAN single point with band energies, 5 runs (18 atoms, 147 k-points, spin-polarised): from 27 s (bands at 60 k-points) to 74 s (bands at 320 k-points) on 16 vCPUs (AMD EPYC), summing to 4.0 min.", "BoltzTraP2, band interpolation and Boltzmann transport (18 atoms, 10 bands, 387 irreducible k-points): 8 s on 4 vCPUs (AMD EPYC).", "Together these used 64 vCPU-minutes."]}}